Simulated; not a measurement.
{"formula": "PdCrTeO6", "space_group": "P4_2nm", "property": "surface energy and work function", "of": {"face": "(1 0 0)", "terminations": ["3 O, with PdCrTe at 0.91 Å beneath it as cut", "3 O, with PdCrTe at 0.89 Å beneath it as cut"]}, "method": {"name": "r²SCAN on a slab", "program": "dft", "known_error": "In our r²SCAN tests on four faces of Fe and Ni, work functions were 0.25 to 1.0 eV too low, and Fe's mean surface energy matched measurement; other magnets' are untested."}, "notes": ["The slab was started in the crystal's magnetic order, and no other was tried at the face.", "The surface stress is rough: in our test on one face of a metal, it went from 0.8 to 1.9 N/m with the mesh and the thickness.", "The moments are sizes, for each element's outermost atoms, however deep those lie. Each is within a sphere whose radius is about 0.4 of its atom's shortest bond, so a change in that bond at the face changes the value by that alone.", "The slab's two sides differ, so its energy and stress are their means, and any pair of numbers is in the order of the terminations.", "The slab is bare and stoichiometric. A learned potential (PET-OMat) chose its cut and starting positions, from which r²SCAN relaxed it, with its middle held. A reconstruction may have been missed, and no other thickness was tried.", "The values leave out spin–orbit coupling.", "The remaining notes are on the crystal's structure and ground state.", "Without a U, r²SCAN can turn an insulating oxide or halide with moments into a metal.", "r²SCAN can give a metal moments that are too large, or that the real one lacks, and can choose the wrong order."], "caution": "The crystal's structure or ground state is in some doubt; see the notes after the results.", "values": {"mean_surface_energy_J_per_m2": 1.12, "work_function_eV": [6.62, 6.53], "mean_tensile_surface_stress_averaged_over_directions_N_per_m": 2.1, "outer_atoms_move_out_from_slab_middle_A": [{"O": {"least": 0.03, "greatest": 0.24}}, {"O": {"least": -0.01, "greatest": 0.26}}], "moment_within_spheres_of_topmost_atoms_μB": [{"Pd": 0.15, "Cr": 1.62}, {"Pd": 0.01, "Cr": 1.52}], "their_moment_within_spheres_in_the_crystal_μB": [{"Pd": 0.81, "Cr": 2.36}, {"Pd": 0.13, "Cr": 2.36}]}, "structure": {"cell": {"a": 4.61, "c": 9.259}, "sites": [["Pd", "2a", 0, 0, 0], ["Cr", "2a", 0, 0, 0.3319], ["Te", "2a", 0, 0, 0.6664], ["O", "4c", 0.1857, 0.1857, 0.5019], ["O", "4c", 0.1974, 0.1974, 0.8232], ["O", "4c", 0.2018, 0.2018, 0.1731]], "relaxed_in": "r²SCAN", "starting_structure": "a calculated one from the Alexandria database", "slab": {"atoms": 54, "thickness_A": 13.8, "surface_cell": {"a": 4.61, "b": 9.26, "gamma": 90.0}}}, "ground_state": {"method": "r²SCAN", "program": "dft", "energy_above_hull_meV_per_atom": 41, "magnetic_order": "ferrimagnetic", "kind_of_order_is_decided_in_this_method": false}, "notes_on_the_results": {"notes": ["The cut breaks 4.7 Cr–O (1.97 Å), 4.7 Pd–O (2.04 to 2.06 Å) and 4.7 Te–O (1.93 to 1.96 Å) bonds per nm², for the two new faces together.", "The remaining notes are on the crystal's structure and ground state.", "The magnetic order is undecided, since the lowest states are too close to rank with confidence.", "In its magnetic order, a distortion strains the crystal by up to 0.3% and shifts atoms by up to 0.05 Å, which is averaged out in the structure that is given."]}, "run_times": {"this_property": ["The learned potential PET-OMat, first guess at the structure, which DFT may not use (18 atoms): 11 s on 4 vCPUs (AMD EPYC).", "The learned potential PET-OMat, screening and relaxations of candidate slabs, 4 runs: from 55 s (at most 96 atoms, 1 face) to 5.4 min (at most 96 atoms, 11 faces) on 16 vCPUs (AMD EPYC), summing to 11 min.", "r²SCAN relaxation in a fixed cell, 4 runs (spin-polarised, cell with vacuum): from 4.0 min (36 atoms, 64 k-points, 6 steps) to 12 min (72 atoms, 32 k-points, 8 steps) on 16 vCPUs (Intel Xeon), summing to 31 min.", "r²SCAN single point, 8 runs (spin-polarised): from 2.4 min (18 atoms, 1,008 k-points) to 14 min (72 atoms, 72 k-points, cell with vacuum) on 16 vCPUs (Intel Xeon), summing to 53 min.", "Together these used 25 vCPU-hours.", "These runs were for 4 cuts of its faces together."]}}